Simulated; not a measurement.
{"formula": "Sb2SeS2", "space_group": "Pnma", "property": "orbital make-up of the electronic states", "method": {"name": "r²SCAN+rVV10, with Löwdin's projections of the states", "program": "our DFT code", "known_error": "In our tests on 61 crystals, our DFT code and VASP agreed within 0.05 eV on a centre and 1 point on a share nine times in ten, but another choice of orbitals often changes a share by 10 to 60% of itself, and typically moves a centre by 0.1 eV, or by 0.3 for an early metal's d and 0.7 for a metal's p."}, "notes": ["Our DFT code projects the states on free atoms' orbitals, made orthogonal by Löwdin's method, and our own script averages over energy, so counts and shares are approximate.", "A shell's centre is the mean energy of the middle 80% of its filled states, over all its element's atoms, and its marks are the means around their 10% and 90% points. Its count includes its share of the bonds, so a formally empty shell has one too.", "Energies are from the valence-band top, and states are counted down to −17 eV. A shell may have gaps between its marks, so its centre is a mean and needn't be a level. Weight in a distant band can pull a mark far out, and the centre too.", "The shares of the highest filled and the lowest empty state are means over any states that are degenerate with them. Those within 0.3 eV can differ, since a flatter band nearby can outweigh that state.", "The rest of the states lies in shells that aren't named, such as most elements' outer s, or in no orbital, as between the atoms.", "These states are calculated without spin–orbit coupling, which would split Sb 5p and Se 4p.", "The remaining notes are on the crystal's structure and ground state.", "Without spin–orbit coupling, a narrow gap in r²SCAN+rVV10 of a compound of Sb, Te, Hg or Tl can be too wide as well as too narrow."], "caution": "The crystal's structure or ground state is in some doubt; see the notes after the results.", "values": {"filled_shells": {"Sb 5s": {"electrons_per_atom": 1.9, "centre_eV": -8.78, "lower_mark_eV": -14.0, "upper_mark_eV": -1.7}, "Sb 5p": {"electrons_per_atom": 2.4, "centre_eV": null, "lower_mark_eV": null, "upper_mark_eV": -1.7}, "Se 4p": {"electrons_per_atom": 4.4, "centre_eV": -2.59, "lower_mark_eV": -6.0, "upper_mark_eV": -1.0}, "S 3p": {"electrons_per_atom": 4.6, "centre_eV": -3.24, "lower_mark_eV": -6.8, "upper_mark_eV": -1.2}}, "shares_within_0.3_eV_of_the_valence_band_top_percent": {"S 3p": 43, "Sb 5s": 21, "Sb 5p": 17, "Se 4p": 16, "the rest": 3}, "shares_within_0.3_eV_of_the_conduction_band_bottom_percent": {"Sb 5p": 67, "S 3p": 11, "Se 4p": 4, "Sb 5s": 2, "the rest": 16}, "shares_of_the_highest_filled_state_percent": {"S 3p": 34, "Sb 5p": 26, "Sb 5s": 20, "Se 4p": 16, "the rest": 4}, "shares_of_the_lowest_empty_state_percent": {"Sb 5p": 65, "S 3p": 13, "Se 4p": 3, "Sb 5s": 1, "the rest": 17}}, "structure": {"cell": {"a": 8.653, "b": 5.49, "c": 11.831}, "sites": [["Sb", "4c", 0.1378, 0.25, 0.2344], ["Sb", "4c", 0.1503, 0.25, 0.9055], ["Se", "4c", 0.3411, 0.25, 0.0733], ["S", "4c", 0.3634, 0.25, 0.7663], ["S", "4c", 0.4015, 0.25, 0.3962]], "relaxed_in": "r²SCAN+rVV10", "starting_structure": "a calculated one from the Alexandria database"}, "ground_state": {"method": "r²SCAN+rVV10", "program": "our DFT code", "energy_above_hull_meV_per_atom": 89, "magnetic_order": "none"}, "notes_on_the_results": {"notes": ["Part of Sb 5p lies far down, among the s bands, which pull its lower mark down to −12.5 eV, and can pull its centre too, which comes out at −4.79 eV, so neither is given as a value.", "The remaining notes are on the crystal's structure and ground state.", "Another structure of this formula, one built by analogy with a form of Sb₂Te₂Se, in space group R-3m, whose strongest bonds, judged by their lengths, form layers, lies 13 meV per atom below the crystal."]}, "run_times": {"this_property": ["Our DFT code, r²SCAN+rVV10 single point with density of states (20 atoms, 72 k-points, 350-point k-mesh for the density of states): 48 s on 16 vCPUs (AMD EPYC)."]}}